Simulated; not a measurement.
{"formula": "MgCdSn2As4", "space_group": "I-4", "property": "point defect", "of": {"defect": "C on As's site"}, "method": {"name": "r²SCAN+rVV10 supercell at one k-point, searched from several starting structures in PBEsol, corrected for its size, and set against HSE06's band edges", "program": "VASP 6.6.1, with our DFT code for the band edges and the permittivity, and pydefect 0.10.1 for the correction", "known_error": "Twenty-four acceptors' levels were 0.26 eV from measured ones on average, and mostly too deep; formation energies were 0.5 eV off for Schottky and Frenkel pairs, nearly all in halides, and a like calculation of neutral oxygen vacancies was 0.8 eV off."}, "notes": ["Charges from +1 to −1 were calculated, in a supercell of 48 atoms whose images lie 11.3 Å apart. There, at one mean-value k-point, away from Γ, VASP relaxed ten defect structures with PBEsol, and then, with r²SCAN+rVV10, the best at each charge that the defect held. A relaxation stops, often at its first step in the second functional, once it is predicted to gain under 4 meV more in the first or 8 meV in the second, and that gain is counted. One that runs out of steps may have up to 50 meV left. The size correction (after Kumagai and Oba) uses a static permittivity of 13.8 to 14.3 by axis.", "Only the nearest neighbours are listed, so longer bonds may be left out."], "caution": "Some of these results are doubtful; see the notes after them.", "values": {"host_band_gap_eV": 0.84, "stable_charges": [0, -1], "transition_levels": [{"charges": "0/-1", "above_valence_band_eV": 0.02, "below_conduction_band_eV": 0.82, "kind": "shallow acceptor"}], "formation_energy_with_fermi_level_at_valence_band_top_eV": {"0": 3.29, "-1": 3.31}, "formation_energy_with_fermi_level_in_mid_gap_eV": 2.89, "growth_for_these_energies": {"favours_the_defect": "most", "chemical_potentials_from_elements_at_0_K_eV": {"C": 0.0, "As": -0.23}, "in_equilibrium_with": ["elemental C", "elemental Sn", "solid MgSnAs₂ from the Materials Project", "solid Mg₃As₂ from the Materials Project"]}}, "structure": {"cell": {"a": 6.094, "c": 11.909}, "sites": [["Mg", "2a", 0, 0, 0], ["Cd", "2c", 0, 0.5, 0.25], ["Sn", "2b", 0, 0, 0.5], ["Sn", "2d", 0, 0.5, 0.75], ["As", "8g", 0.2469, 0.2521, 0.8765]], "relaxed_in": "r²SCAN+rVV10", "starting_structure": "a calculated one from the Open Quantum Materials Database"}, "ground_state": {"method": "r²SCAN+rVV10", "program": "our DFT code", "energy_above_hull_meV_per_atom": 0, "magnetic_order": "none"}, "notes_on_the_results": {"notes": ["Aligned by the mean electrostatic potential, HSE06's valence-band top lies 0.16 eV below r²SCAN+rVV10's, and its conduction-band bottom 0.15 eV above r²SCAN+rVV10's, whose gap is 0.53 eV with the supercell's settings. These values leave out spin–orbit coupling, which narrows the ground state's gap by 0.08 eV. Unless it is said below, a deep level stays put while those edges move, so its depth changes by that edge's shift.", "The level (0/−1) is shallow: no deeper state of its hole was found by a search that began in PBEsol, and a hydrogen-like model with a calculated band mass of 0.29 free-electron masses binds it by roughly 0.02 eV.", "At a charge of −1, it has 1 Mg at 2.17 Å, 2 Sn at 2.17 Å and 1 Cd at 2.27 Å, where As had 1 Mg at 2.61 Å, 2 Sn at 2.61 Å and 1 Cd at 2.65 Å.", "With the Fermi level at the valence-band top, the formation energy is 4.61 eV at a charge of +1. By these runs that charge is never stable, and in a larger cell the defect may not keep it.", "The remaining notes are on the crystal's structure and ground state.", "At its size, the gap in r²SCAN+rVV10 is typically 20 to 40% too narrow, by our tests, and can be under half the real one."]}, "run_times": {"this_property": ["Our DFT code, r²SCAN single point, 2 runs (8 atoms): 11 s (4×4×4 k-mesh) and 19 s (200 k-points) on 4 vCPUs (AMD EPYC).", "Our DFT code, r²SCAN single point with band energies, 3 runs (8 atoms, 5×5×5 k-mesh): from 12 s (bands at 3 k-points) to 30 s (bands at 97 k-points) on 4 vCPUs (AMD EPYC), summing to 56 s.", "Our DFT code, HSE06 single point (8 atoms, 75 k-points): 43 s on 16 vCPUs (AMD EPYC).", "Our DFT code, r²SCAN DFPT Γ-point phonons, permittivity and Born charges with their ground state (8 atoms, 200 k-points, further k-points of its own for the field's response): 2.8 min on 16 vCPUs (AMD EPYC).", "pydefect, finite-size charge corrections, 9 runs: 2 to 3 s each on 4 vCPUs, summing to 19 s.", "Its runs, timed or not, include those on the perfect crystal, and any on an element, but not those behind its hull of competing phases."]}}